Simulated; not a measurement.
{"formula": "C3H12NNaO8P2", "space_group": "P-1", "property": "point defect", "of": {"defect": "Cl on O's site", "site": ["O", "2i", 0.3603, 0.2997, 0.9727]}, "method": {"name": "r²SCAN+rVV10 supercell at one k-point, searched from several starting structures in PBEsol, relaxed in VASP, given its energies by single points in our DFT code, corrected for its size, and set against HSE06's band edges", "program": "VASP 6.6.1 for the supercells' structures, with our DFT code for their energies, our DFT code for the band edges and the permittivity, and pydefect 0.10.1 for the correction", "known_error": "Twenty donors' levels were 0.15 eV from measured ones on average, but the seven deeper than 0.1 eV were 0.4 off and the worst 1.4; formation energies were 0.5 eV off for Schottky and Frenkel pairs, nearly all in halides, and a like calculation of neutral oxygen vacancies was 0.8 eV off. All those tests but the oxygen vacancies' had VASP's energies for the supercells, and not our DFT code's. The cells weren't relaxed again in our DFT code, which would usually change the energies only slightly."}, "notes": ["Charges from +1 to −1 were calculated, in a supercell of 108 atoms whose images lie 9.7 Å apart. There, at one mean-value k-point, away from Γ, VASP relaxed twelve defect structures with PBEsol, and then, with r²SCAN+rVV10, the best at each charge that the defect held. A relaxation stops, often at its first step in the second functional, once it is predicted to gain under 4 meV more in the first or 8 meV in the second, and that gain is counted. One that runs out of steps may have up to 50 meV left. The size correction (after Kumagai and Oba) uses a static permittivity of 4.3 to 5.6 by axis. Of three sites it is on the one that is lowest at a charge of +1, by 0.78 and 1.06 eV in PBEsol. Its other charges were started only there, and on another site its levels may differ. Of the eight sites that O has, only three were calculated.", "The remaining notes are on the crystal's structure and ground state.", "The gap in r²SCAN+rVV10 is typically 20 to 30% too narrow, by our tests."], "caution": "Some of these results are doubtful; see the notes after them.", "values": {"host_band_gap_eV": 6.67, "stable_charges": [1, -1], "transition_levels": [{"charges": "+1/-1", "above_valence_band_eV": 3.19, "below_conduction_band_eV": 3.48}], "formation_energy_with_fermi_level_at_valence_band_top_eV": {"+1": -2.07, "-1": 4.32}, "formation_energy_with_fermi_level_in_mid_gap_eV": 0.98, "growth_for_these_energies": {"chemical_potentials_from_elements_at_0_K_eV": {"Cl": -1.57, "O": -2.74}, "in_equilibrium_with": ["the phases into which the crystal would decompose, in its place", "elemental C", "solid CH₄ from the Materials Project", "solid NaH₂PO₄ from the Materials Project", "solid NH₄H₂PO₄ from the Materials Project", "solid NH₄Cl from the Materials Project", "solid NH₄(H₃PO₄)(H₂PO₄) from the Materials Project", "solid Na₂H₂P₂O₇ from the Materials Project"]}}, "structure": {"cell": {"a": 5.827, "b": 9.062, "c": 9.229, "alpha": 85.86, "beta": 77.03, "gamma": 87.71}, "sites": [["Na", "2i", 0.2012, 0.3996, 0.3808], ["C", "2i", 0.1155, 0.0143, 0.8091], ["C", "2i", 0.1696, 0.9446, 0.6597], ["C", "2i", 0.3363, 0.8088, 0.6459], ["P", "2i", 0.2363, 0.6614, 0.7929], ["P", "2i", 0.3518, 0.744, 0.457], ["O", "2i", 0.0177, 0.3701, 0.1955], ["O", "2i", 0.1587, 0.6387, 0.4594], ["O", "2i", 0.261, 0.7279, 0.942], ["O", "2i", 0.3567, 0.8772, 0.3472], ["O", "2i", 0.3603, 0.2997, 0.9727], ["O", "2i", 0.3962, 0.3389, 0.5783], ["O", "2i", 0.4133, 0.5331, 0.7595], ["O", "2i", 0.4305, 0.1597, 0.3411], ["N", "2i", 0.0133, 0.1656, 0.7876], ["H", "2i", -0.0154, 0.9519, 0.8908], ["H", "2i", 0.0045, 0.9144, 0.6333], ["H", "2i", 0.0432, 0.785, 0.113], ["H", "2i", 0.1352, 0.2316, 0.7167], ["H", "2i", 0.1321, 0.8414, 0.2604], ["H", "2i", 0.2483, 0.0284, 0.5735], ["H", "2i", 0.2291, 0.3285, 0.0559], ["H", "2i", 0.2725, 0.0255, 0.8525], ["H", "2i", 0.3809, 0.3856, 0.9002], ["H", "2i", 0.4251, 0.7161, 0.9705], ["H", "2i", 0.3958, 0.4235, 0.6462], ["H", "2i", 0.4124, 0.0509, 0.3424]], "relaxed_in": "r²SCAN+rVV10", "starting_structure": "a measured one from the Crystallography Open Database"}, "ground_state": {"method": "r²SCAN+rVV10", "program": "our DFT code", "energy_above_hull_meV_per_atom": 109, "magnetic_order": "none"}, "notes_on_the_results": {"notes": ["Aligned by the mean electrostatic potential, HSE06's valence-band top lies 0.72 eV below r²SCAN+rVV10's, and its conduction-band bottom 0.44 eV above r²SCAN+rVV10's, whose gap is 5.52 eV with the supercell's settings. Unless it is said below, a deep level stays put while those edges move, so its depth changes by that edge's shift.", "The formation energies and levels are from single points in our DFT code with r²SCAN+rVV10, at the same k-point, on the structures that VASP relaxed: the perfect cell's and the defect's at charges of +1, 0 and −1, and also as the trapped hole distorts it. The elements' energies are our DFT code's too, as the chemical potentials are. The structures, the spins and the orbitals that decide which states count are VASP's. So are r²SCAN's own gap and band edges above.", "The level (+1/−1) takes more than one electron at once (negative U), and there the charge 0 lies 1.28 eV higher with its hole self-trapped (and its self-interaction taken out).", "At a charge of +1, it has 3 H at 1.85 to 1.92 Å, where O had 3 H at 0.98 to 1.46 Å, and lies 0.4 Å off the site, and 2 H atoms have moved 0.7 to 0.8 Å away from the defect's site. At a charge of −1, it has 1 H at 1.81 Å, where O had 3 H at 0.98 to 1.46 Å (of which 2 H are now 3.11 to 3.14 Å away), and lies 2.2 Å off the site, and 3 H atoms have moved 0.8 Å off their sites.", "By these energies the crystal can't form from H₂, N₂ and O₂ at 1000 K and 1 bar (−0.71 eV for H, −1.03 eV for N and −1.10 eV for O), so, of the growths that its competing phases allow, the one that needs the least of those gases is taken, whether or not it is the best. These energies put the crystal 109 meV per atom above its competing phases of other formulas, so it is taken as level with them, which narrows the chemical potentials' range or fixes them.", "These further numbers aren't settled. The distortion that traps the hole costs 1.49 eV, so that its light would peak at 3.27 eV.", "With the Fermi level at the valence-band top, the formation energy is 2.40 eV at a charge of 0. By these runs that charge is never stable.", "With the Fermi level less than 2.07 eV above the valence-band top, or less than 2.36 eV below the conduction-band bottom, its energy is below zero, so it would form until it had pushed the Fermi level back. No growth is in equilibrium with so unstable a crystal. Its own atoms' chemical potentials are on average 0.11 eV higher than those that are used, and one element's may be many times that, which would shift the formation energies, but not the levels. The supercell's shape and volume were held, and the strain around this Cl reaches its images, so the formation energies may be too high or too low.", "At a charge of −1 it has moved so far that it is really an interstitial beside a vacancy. Only the nearest neighbours are listed, so longer bonds may be left out. HSE06 often makes so wide a gap too narrow, by a few tenths of an eV or, in the widest, by over 2 eV, so levels may lie further from one edge or both than is given, and one just inside the true gap may be missed. The edges' error also passes into the formation energies of charged states, and of those with a shallow or localised carrier."]}, "run_times": {"this_property": ["Our DFT code, r²SCAN single point, 2 runs (54 atoms): 8 s (24 k-points) and 18 s (84 k-points) on 16 vCPUs (AMD EPYC).", "Our DFT code, r²SCAN single point with band energies, 2 runs (54 atoms, 24 k-points): 17 s (bands at 29 k-points) and 20 s (bands at 85 k-points) on 16 vCPUs (AMD EPYC).", "Our DFT code, HSE06 single point (54 atoms, 12 k-points): 1.9 min on 16 vCPUs (AMD EPYC).", "Our DFT code, r²SCAN single point with band energies (54 atoms, 40 k-points, bands at 4 k-points): 12 s on 16 vCPUs (AMD EPYC).", "Our DFT code, r²SCAN DFPT Γ-point phonons, permittivity and Born charges with their ground state (54 atoms, 24 k-points, further k-points of its own for the field's response): 2.5 min on 16 vCPUs (AMD EPYC).", "pydefect, finite-size charge corrections, 35 runs: 2 to 5 s each on 4 vCPUs, summing to 1.7 min.", "Our DFT code, r²SCAN+rVV10 single point, 5 runs (108 atoms, 1 k-point): from 16 s (charged cell) to 43 s (spin-polarised) on 4 vCPUs (Intel Xeon), summing to 2.4 min.", "Our DFT code, r²SCAN+rVV10 single point with band energies, 2 runs (54 atoms, 40 k-points): 61 s (bands at 12 k-points) and 77 s (bands at 4 k-points) on 4 vCPUs (Intel Xeon).", "Its runs, timed or not, include those on the perfect crystal, and any on an element, but not those behind its hull of competing phases."]}}